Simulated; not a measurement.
{"reaction": "Zr(NEt2)4 → Zr(NEt2)3 + NEt2", "what": "Loss of NEt2 from tetrakis(diethylamido)zirconium as a radical, in the gas", "ligands": {"NEt2": "diethylamido"}, "about": "Each species is calculated as one uncharged molecule in vacuum, in its lowest form found, whatever its form in a real solid, liquid or vapour. Molecules are chosen to fill series, and some have never been made.", "series": ["Loss of NEt2 from M(NEt2)4 as a radical, in the gas", "Loss of X from ZrX4 as a radical, in the gas", "Loss of NEt2 from Zr(NEt2)3Z as a radical, in the gas", "Loss of NEt2 from Zr(NEt2)Z3 as a radical, in the gas", "Loss of NEt2 from Zr(NEt2)ₙCp₄₋ₙ as a radical, in the gas"], "method": {"program": "The DFT code, in Gaussian basis sets, with all electrons and scalar relativity (X2C).", "structures": "Shapes, conformers and spins were searched with the learned potential OrbMol-v2. The lowest few of each spin were then relaxed in PBE0-D3(BJ), which also gave the harmonic vibrations. That used x2c-TZVPPall on C and H, and the energies' basis on other atoms.", "energies": "Single points on those structures, each with a search for lower electronic states, in x2c-TZVPPall (quadruple zeta from K on) with added diffuse functions, and with no counterpoise correction. Open shells are unrestricted, and so is a singlet where that lowers it. Each species has the spin that is lowest in ωB97M-V, which is the main method. ωB97M(2) is a double hybrid. Its second-order term can fail badly for a partly filled d shell, above all in the first row.", "thermal_terms": "An ideal gas at 1 bar, of rigid rotors with PBE0-D3(BJ)'s unscaled harmonic vibrations. The entropy of modes under about 100 cm⁻¹ is damped by Grimme's formula. Only one conformer counts, so entropies and free energies of floppy molecules are rough. All the methods share these terms, and the spin–orbit shift.", "charges_and_bond_orders": "Intrinsic charges and spin populations come from the DFT code's own form of intrinsic atomic orbitals, and bond orders are Wiberg–Mayer indices in similar orbitals.", "spin_orbit_coupling": "Its shift is that of self-consistent two-component PBE0, in a triple-zeta basis with spin–orbit core potentials on heavy atoms. A light degenerate radical has its first-order lowering instead, and a free F, Cl or Br atom has its hydride's shift plus that lowering (an atom's from the DFT code's built-in PBE atom)."}, "check_against_measurements": "This reaction counts as unchecked, as the check had too few cases like it. On 30 measured transition metals' bond enthalpies (nearly all to F, Cl or methyl, and none of them to Zr or Hf), ωB97M-V is off by a mean of 18 kJ/mol (4.8%), and passes the marks that were set beforehand.", "check_of_the_search": "Of 139 random reactions that were searched again, with 2.5 times the effort and other random starts, 0 of 263 species and 2 of 32 saddles came out over 4 kJ/mol lower. The largest fall in a barrier was 41 kJ/mol (13%). The reaction enthalpies moved by a mean of 0.1 kJ/mol (0.04%). That leaves out 1 whose repeat hadn't ended.", "products_less_reactants": {"enthalpy_at_298_K_kJ_per_mol": {"ωB97M-V": 371.0, "PBE0-D3(BJ)": 352.5, "r²SCAN-D4": 336.9, "ωB97M(2)": 371.9}, "agreement": "The 4 values agree on its sign. They span 35 kJ/mol, or 9% of ωB97M-V's.", "its_parts_kJ_per_mol": {"ωB97M-V electronic energy": 382.9, "spin–orbit shift": 0.0, "PBE0-D3(BJ) zero-point energy": -12.7, "heating to 298 K": 0.8}, "PBE0-D3(BJ)_entropy_at_298_K_J_per_mol_K": 208, "ωB97M-V_Gibbs_energy_at_1_bar_kJ_per_mol": {"298 K": 309, "500 K": 265, "700 K": 223}, "D3(BJ)_dispersion's_part_of_PBE0's_value_kJ_per_mol": 39.6}, "the_broken_bond_in_PBE0-D3(BJ)": {"ligand": "NEt2", "distances_Å": {"Zr–N": 2.067}, "bond_order": 0.92, "relaxed_force_constant_N_per_m": 264, "ligand's_intrinsic_charge_e": -0.35, "ligand's_Bader_charge_e": -0.61, "electronic_energy_to_part_the_unrelaxed_fragments_kJ_per_mol": 398, "their_relaxation_afterwards_kJ_per_mol": {"the rest": -25, "the ligand": -9}}, "ceilings_on_the_rate": {"method": "A rough ceiling, as no path was searched: the equilibrium constant, times the rate at which the two products would rejoin if every collision of hard spheres 5 Å across did so, and at most kT/h. A barrier to rejoining, a change of spin or the need to line up makes the real rate lower, perhaps by powers of ten. It's the forward rate alone, in the high-pressure limit, so a small molecule at a reactor's pressure can be far slower, and a surface far faster. The rates aren't checked against measurements, and an error of 10 kJ/mol changes one 8-fold at 300 °C. The methods share their entropies, whose error can be tenfold too, and isn't in the spread.", "200 °C": {"log10_of_the_rate_per_s": {"ωB97M-V": -20.3, "PBE0-D3(BJ)": -18.2, "r²SCAN-D4": -16.5, "ωB97M(2)": -20.4}, "spread_across_methods_in_powers_of_ten": 3.9, "in_ωB97M-V": {"set_by": "the products' parting", "ΔH_kJ_per_mol": 369, "log10_of_the_prefactor_of_exp(−ΔH/RT)_per_s": 20.5}}, "300 °C": {"log10_of_the_rate_per_s": {"ωB97M-V": -13.1, "PBE0-D3(BJ)": -11.4, "r²SCAN-D4": -10.0, "ωB97M(2)": -13.2}, "spread_across_methods_in_powers_of_ten": 3.2, "in_ωB97M-V": {"set_by": "the products' parting", "ΔH_kJ_per_mol": 368, "log10_of_the_prefactor_of_exp(−ΔH/RT)_per_s": 20.4}}, "400 °C": {"log10_of_the_rate_per_s": {"ωB97M-V": -8.1, "PBE0-D3(BJ)": -6.7, "r²SCAN-D4": -5.4, "ωB97M(2)": -8.2}, "spread_across_methods_in_powers_of_ten": 2.7, "in_ωB97M-V": {"set_by": "the products' parting", "ΔH_kJ_per_mol": 367, "log10_of_the_prefactor_of_exp(−ΔH/RT)_per_s": 20.3}}}, "species": [{"species": "Zr(NEt2)4", "name": "tetrakis(diethylamido)zirconium", "formula": "C16H40N4Zr", "spin": "singlet", "starts_relaxed": {"by the learned potential": 60, "by DFT, until clearly higher": 2}, "in_PBE0-D3(BJ)": {"bonds_to_the_centre": [{"ligand": "NEt2", "count": 3, "distances_Å": {"Zr–N": 2.055}, "bond_order": 0.93, "relaxed_force_constant_N_per_m": 267, "ligand's_intrinsic_charge_e": -0.34}, {"ligand": "NEt2", "count": 1, "distances_Å": {"Zr–N": 2.067}, "bond_order": 0.92, "relaxed_force_constant_N_per_m": 264, "ligand's_intrinsic_charge_e": -0.35}], "angles_degrees": {"N–Zr–N": [106, 107, 108, 109, 110, 116]}, "centre's_charge_e": {"intrinsic": 1.35, "Bader": 2.39}, "dipole_moment_D": 0.6, "highest_filled_level_eV": -5.5, "orbital_gap_eV": 5.26, "zero_point_energy_kJ_per_mol": 1451.2, "entropy_at_298_K_J_per_mol_K": 814, "strongest_harmonic_infrared_bands_[cm⁻¹,km/mol]": [[1037, 131], [2947, 194], [2957, 201], [2991, 149], [3120, 316]], "atoms_Å": "Zr 0.000 0.000 0.000; C 3.224 0.617 2.604; C 2.547 1.359 1.460; N 1.936 0.495 0.479; C 2.854 -0.236 -0.374; C 3.656 0.619 -1.345; H 2.506 -0.025 3.119; H 4.041 -0.014 2.249; H 3.641 1.319 3.329; H 1.771 2.009 1.874; H 3.274 2.037 0.991; H 3.540 -0.856 0.222; H 2.273 -0.959 -0.968; H 2.990 1.173 -2.007; H 4.290 1.337 -0.822; H 4.306 -0.008 -1.959; C -2.160 -2.724 1.825; C -1.605 -2.519 0.423; N -0.253 -1.999 0.387; C 0.773 -2.971 0.699; C 1.079 -3.932 -0.442; H -3.173 -3.131 1.788; H -2.190 -1.772 2.358; H -1.545 -3.416 2.403; H -1.671 -3.461 -0.141; H -2.266 -1.823 -0.108; H 0.501 -3.550 1.593; H 1.689 -2.437 0.967; H 1.428 -3.384 -1.319; H 0.195 -4.501 -0.737; H 1.852 -4.648 -0.153; C -0.823 2.431 3.003; C -1.020 1.035 2.427; N -1.458 0.997 1.050; C -2.784 1.519 0.846; C -3.330 1.219 -0.535; H -0.155 3.020 2.371; H -1.773 2.963 3.070; H -0.398 2.381 4.008; H -1.719 0.477 3.073; H -0.062 0.489 2.514; H -2.810 2.608 1.005; H -3.465 1.093 1.602; H -3.395 0.142 -0.706; H -4.330 1.640 -0.648; H -2.690 1.636 -1.313; C 0.228 2.643 -1.840; C -0.052 1.463 -2.753; N -0.329 0.245 -2.025; C -0.836 -0.812 -2.874; C 0.192 -1.404 -3.829; H -0.621 2.844 -1.181; H 0.421 3.544 -2.424; H 1.106 2.463 -1.213; H -0.917 1.707 -3.392; H 0.799 1.343 -3.441; H -1.693 -0.438 -3.458; H -1.223 -1.617 -2.242; H -0.247 -2.213 -4.417; H 1.039 -1.810 -3.271; H 0.574 -0.657 -4.526"}}, {"species": "Zr(NEt2)3", "name": "tris(diethylamido)zirconium", "formula": "C12H30N3Zr", "spin": "doublet", "⟨S²⟩_in_ωB97M-V": 0.752, "starts_relaxed": {"by the learned potential": 48, "by DFT, until clearly higher": 2}, "in_PBE0-D3(BJ)": {"bonds_to_the_centre": [{"ligand": "NEt2", "count": 2, "distances_Å": {"Zr–N": 2.038}, "bond_order": 0.96, "relaxed_force_constant_N_per_m": 281, "ligand's_intrinsic_charge_e": -0.32}, {"ligand": "NEt2", "count": 1, "distances_Å": {"Zr–N": 2.057}, "bond_order": 0.97, "relaxed_force_constant_N_per_m": 265, "ligand's_intrinsic_charge_e": -0.34}], "angles_degrees": {"N–Zr–N": [111, 114, 118]}, "centre's_charge_e": {"intrinsic": 0.95, "Bader": 1.83}, "centre's_intrinsic_spin_population": 0.99, "dipole_moment_D": 0.62, "highest_filled_level_eV": -3.74, "orbital_gap_eV": 2.99, "zero_point_energy_kJ_per_mol": 1086.0, "entropy_at_298_K_J_per_mol_K": 685, "strongest_harmonic_infrared_bands_[cm⁻¹,km/mol]": [[1182, 138], [1249, 144], [2959, 437], [2966, 139], [3122, 193]], "atoms_Å": "Zr 0.000 0.000 0.000; C -2.629 -0.160 -2.403; C -2.929 0.764 -1.241; N -1.821 0.852 -0.330; C -1.923 1.897 0.664; C -3.013 1.703 1.708; H -1.761 0.195 -2.963; H -3.479 -0.216 -3.084; H -2.406 -1.171 -2.056; H -3.167 1.769 -1.627; H -3.841 0.417 -0.733; H -0.955 1.965 1.206; H -2.048 2.880 0.180; H -2.997 2.513 2.440; H -2.873 0.757 2.235; H -4.002 1.691 1.245; C 0.632 2.832 -2.052; C 1.842 2.374 -1.266; N 1.573 1.191 -0.490; C 2.746 0.584 0.105; C 3.436 1.417 1.174; H 0.870 3.722 -2.637; H 0.293 2.050 -2.735; H -0.200 3.075 -1.388; H 2.185 3.198 -0.624; H 2.672 2.169 -1.961; H 2.449 -0.375 0.571; H 3.474 0.315 -0.678; H 2.736 1.660 1.975; H 3.823 2.350 0.762; H 4.278 0.869 1.603; C 0.964 -2.555 -2.974; C 1.375 -2.328 -1.525; N 0.290 -1.929 -0.653; C -0.638 -3.002 -0.377; C -1.672 -2.617 0.664; H 0.519 -1.647 -3.387; H 0.235 -3.361 -3.067; H 1.831 -2.822 -3.583; H 1.849 -3.243 -1.135; H 2.147 -1.553 -1.505; H -1.162 -3.325 -1.289; H -0.082 -3.883 -0.021; H -2.336 -3.455 0.882; H -1.189 -2.318 1.601; H -2.299 -1.786 0.326"}}, {"species": "NEt2", "name": "diethylaminyl radical", "formula": "C4H10N", "smiles": "CC[N]CC", "spin": "doublet", "⟨S²⟩_in_ωB97M-V": 0.754}], "run_times": ["search over shapes, conformers and spins, with the learned potential OrbMol-v2, 3 runs (15 to 61 atoms): 29 to 1,355 s each on 4 vCPUs (AMD EPYC).", "PBE0-D3(BJ) relaxations and vibrations, in the DFT code (61 atoms): 1,263 s on 32 vCPUs (AMD EPYC).", "single points in four functionals, with PBE0's charges and bond orders, in the DFT code (61 atoms): 494 s on 32 vCPUs (AMD EPYC).", "PBE0-D3(BJ) relaxations and vibrations, in the DFT code (46 atoms): 5,313 s on 16 vCPUs (AMD EPYC).", "single points in four functionals, with PBE0's charges and bond orders, in the DFT code (46 atoms): 637 s on 16 vCPUs (AMD EPYC).", "PBE0-D3(BJ) relaxations and vibrations, in the DFT code (15 atoms): 48 s on 4 vCPUs (AMD EPYC).", "single points in four functionals, with PBE0's charges and bond orders, in the DFT code (15 atoms): 64 s on 4 vCPUs (AMD EPYC).", "PBE0 single points without and with spin–orbit coupling, in the DFT code (61 atoms): 47 s on 32 vCPUs (AMD EPYC).", "PBE0 single points without and with spin–orbit coupling, in the DFT code (46 atoms): 389 s on 16 vCPUs (AMD EPYC).", "PBE0 single points without and with spin–orbit coupling, in the DFT code (15 atoms): 57 s on 4 vCPUs (AMD EPYC).", "PBE0-D3(BJ) single points of the two unrelaxed fragments, in the DFT code (46 atoms): 51 s on 16 vCPUs (AMD EPYC)."]}